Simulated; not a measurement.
{"formula": "ZrO2", "space_group": "P2_1/c", "property": "spin–orbit splittings at the band edges", "method": {"name": "r²SCAN with spin–orbit coupling", "program": "dft", "known_error": "In our tests on 11 semiconductors with no atom heavier than tellurium, r²SCAN's split-off energies were typically 5% under the measured ones (in Carrier and Wei, arXiv:cond-mat/0403409), while its gaps are usually too narrow, and its spin splittings have had only one test against measurement (Sakano et al., arXiv:1205.3005)."}, "notes": ["The bands, and so the gap, were made self-consistent with spin–orbit coupling, with no atom moved.", "The crystal has an inversion, which with time reversal keeps every level twofold, so no band's spins are split.", "Coordinates of k are in the reciprocal axes of the conventional cell.", "The remaining notes are on the crystal's structure and ground state.", "The gap in r²SCAN is typically 20 to 30% too narrow, by our tests."], "caution": "The crystal's structure or ground state is in some doubt; see the notes after the results.", "values": {"r²SCAN_gap_without_the_coupling_eV": 4.16, "r²SCAN_gap_with_the_coupling_eV": 4.16, "valence_top_at": "Γ", "conduction_bottom_at": "zone-boundary point k = (0.5, 0, 0)", "valence_spin_splitting_meV": 0, "valence_spin_splitting_coefficient_α_eV_Å": 0, "conduction_spin_splitting_meV": 0, "conduction_spin_splitting_coefficient_α_eV_Å": 0}, "measured": ["Another published value of the band gap is 5.5 eV, at an unstated temperature, taken here to be of the form with space group P2_1/c (quoted by Choudhary et al., arXiv:1804.01032, 2018).", "A measured gap includes the effects of vibrations and of spin–orbit coupling, which usually narrow it, and an optical one is lower again by the exciton's binding. Where the gap is indirect, a value that isn't said to be direct or indirect may be the lowest direct gap.", "Measured: band gap 5.5 eV.", "Measured: band gap 5.83 eV (monoclinic, direct).", "Measured: band gap 5.3 eV."], "structure": {"cell": {"a": 5.154, "b": 5.226, "c": 5.331, "beta": 99.41}, "sites": [["Zr", "4e", 0.2239, 0.0421, 0.2903], ["O", "4e", 0.0503, 0.7573, 0.0222], ["O", "4e", 0.4311, 0.1671, 0.6554]], "relaxed_in": "r²SCAN", "starting_structure": "a calculated one from the Open Quantum Materials Database"}, "ground_state": {"method": "r²SCAN", "program": "dft", "energy_above_hull_meV_per_atom": 0, "magnetic_order": "none"}, "notes_on_the_results": {"notes": ["Without the coupling, neither edge is a threefold level that lies clear of the other bands, so no split-off energy is given.", "The remaining notes are on the crystal's structure and ground state.", "The crystal's relaxation moved far from the starting structure."]}, "run_times": {"this_property": ["r²SCAN+SOC single point with band energies (12 atoms, 72 k-points, with a search for the band edges over many further k-points): 9 s on 16 vCPUs (AMD EPYC)."]}}